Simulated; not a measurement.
{"reaction": "PH2(tBu) + NH3 → PH2(NH2) + isobutane", "what": "Exchange of tBu in (tert-butyl)phosphine with NH3, in the gas", "ligands": {"tBu": "tert-butyl", "NH2": "amido"}, "about": "Each species is calculated as one uncharged molecule in vacuum, in its lowest form found, whatever its form in a real solid, liquid or vapour. Molecules are chosen to fill series, and some have never been made.", "series": ["Exchange of tBu in PH2(tBu) with a co-reactant, in the gas"], "method": {"program": "The DFT code, in Gaussian basis sets, with all electrons and scalar relativity (X2C).", "structures": "Shapes, conformers and spins were searched with the learned potential OrbMol-v2. The lowest few of each spin were then relaxed in PBE0-D3(BJ), which also gave the harmonic vibrations. That used x2c-TZVPPall on C and H, and the energies' basis on other atoms.", "energies": "Single points on those structures, each with a search for lower electronic states, in x2c-TZVPPall (quadruple zeta from K on) with added diffuse functions, and with no counterpoise correction. Open shells are unrestricted, and so is a singlet where that lowers it. Each species has the spin that is lowest in ωB97M-V, which is the main method. ωB97M(2) is a double hybrid.", "CCSD(T)": "On restricted Hartree–Fock orbitals, in x2c-TZVPPall, plus MP2's change on going to x2c-QZVPPall with added diffuse functions. Hf to Hg instead have cc-pwCVTZ-PP and cc-pwCVQZ-PP, with core potentials. The valence is correlated, with any shells just under it, and the rest is frozen. It isn't extrapolated to a complete basis.", "thermal_terms": "An ideal gas at 1 bar, of rigid rotors with PBE0-D3(BJ)'s unscaled harmonic vibrations. The entropy of modes under about 100 cm⁻¹ is damped by Grimme's formula. Only one conformer counts, so entropies and free energies of floppy molecules are rough. All the methods share these terms, and the spin–orbit shift.", "charges_and_bond_orders": "Intrinsic charges and spin populations come from the DFT code's own form of intrinsic atomic orbitals, and bond orders are Wiberg–Mayer indices in similar orbitals.", "spin_orbit_coupling": "Only degenerate radicals' first-order lowering is counted, from their PBE0 orbitals, or for a free atom from the DFT code's built-in PBE atom."}, "check_against_measurements": "This reaction counts as unchecked, as the check had too few cases like it. On 30 measured exchange enthalpies (nearly all the mean, per ligand, of replacing all of a centre's halides, methyls or hydrides with HF or water), ωB97M-V is off by a mean of 5 kJ/mol (11%), and passes the marks that were set beforehand.", "check_of_the_search": "Of 139 random reactions that were searched again, with 2.5 times the effort and other random starts, 0 of 263 species and 2 of 32 saddles came out over 4 kJ/mol lower. The largest fall in a barrier was 41 kJ/mol (13%). The reaction enthalpies moved by a mean of 0.1 kJ/mol (0.04%). That leaves out 1 whose repeat hadn't ended.", "products_less_reactants": {"enthalpy_at_298_K_kJ_per_mol": {"ωB97M-V": 0.3, "PBE0-D3(BJ)": 2.4, "r²SCAN-D4": 2.2, "ωB97M(2)": 3.2, "CCSD(T)": 5.3}, "agreement": "The 5 values leave its sign open, as at least one is within 4 kJ/mol of zero. They span 5 kJ/mol.", "its_parts_kJ_per_mol": {"ωB97M-V electronic energy": -1.5, "spin–orbit shift": 0.0, "PBE0-D3(BJ) zero-point energy": 4.3, "heating to 298 K": -2.5}, "PBE0-D3(BJ)_entropy_at_298_K_J_per_mol_K": 18, "ωB97M-V_Gibbs_energy_at_1_bar_kJ_per_mol": {"298 K": -5, "500 K": -8, "700 K": -11}, "D3(BJ)_dispersion's_part_of_PBE0's_value_kJ_per_mol": 7.7}, "barrier": {"path": "One step, in the reactant's spin, in which one molecule of the co-reactant binds to the centre, and passes a hydrogen to the leaving ligand's donor atom. No other mechanism was searched, and one may be faster. Any complex of the two reactants isn't calculated here. Where a Lewis acid meets a base such as NH3 or H2O, the barrier from their complex can be higher by 100 kJ/mol or more.", "search": "It's the lowest found in 16 tries with the learned potential OrbMol-v2, refined in PBE0-D3(BJ). Only the potential's own saddle, which lies close by, was followed downhill to both sides.", "check_against_measurements": "This kind of step is unchecked, as the check had no such case. A check on 9 measured activation energies (of β-hydride elimination from alkyls of B, Al and Ga, and of the decay of SiH4, Si2H6 and GeH4) missed its marks, as only 5 gave a saddle in PBE0. With ωB97M-V added for such saddles, 9 of the same cases give one, and ωB97M-V is off by a mean of 10 kJ/mol (6.3%), and most on Si2H6, whose saddle lies under its products. Its changes between like molecules are 83% off, and too few are clear for a verdict.", "from_the_separate_reactants_to_the_saddle_without_tunnelling": {"enthalpy_at_298_K_kJ_per_mol": {"ωB97M-V": 285.8, "PBE0-D3(BJ)": 267.2, "r²SCAN-D4": 265.8, "ωB97M(2)": 290.6, "CCSD(T)": 290.4}, "agreement": "The 5 values agree on its sign. They span 25 kJ/mol, or 9% of ωB97M-V's.", "its_parts_kJ_per_mol": {"ωB97M-V electronic energy": 292.6, "spin–orbit shift": 0.0, "PBE0-D3(BJ) zero-point energy": -2.3, "heating to 298 K": -4.5}, "PBE0-D3(BJ)_entropy_at_298_K_J_per_mol_K": -145, "ωB97M-V_Gibbs_energy_at_1_bar_kJ_per_mol": {"298 K": 329, "500 K": 359, "700 K": 390}, "D3(BJ)_dispersion's_part_of_PBE0's_value_kJ_per_mol": -9.0}, "saddle_in_PBE0-D3(BJ)": {"imaginary_wavenumber_cm⁻¹": 644, "breaking": [{"bond": "N–H", "length_Å": 1.09, "order": 0.67}, {"bond": "P–C", "length_Å": 2.484, "order": 0.32}], "forming": [{"bond": "C–H", "length_Å": 1.751, "order": 0.15}, {"bond": "P–N", "length_Å": 1.867, "order": 0.66}], "moving_hydrogen's_intrinsic_charge_e": 0.32, "centre's_intrinsic_charge_e": 0.33, "atoms_Å": "P 0.000 0.000 0.000; H 0.431 -1.376 0.311; H -0.858 0.003 1.123; C -1.086 2.687 0.464; C -1.473 1.859 -0.737; C -0.839 2.429 -1.989; C -2.994 1.853 -0.862; H -1.386 3.740 0.347; H -1.561 2.322 1.382; H -0.002 2.681 0.632; H -1.146 3.472 -2.172; H -1.112 1.866 -2.891; H 0.254 2.424 -1.919; H -3.348 1.312 -1.749; H -3.472 1.400 0.012; H -3.399 2.876 -0.949; N -1.174 -0.792 -1.217; H -1.629 0.197 -1.265; H -1.761 -1.533 -0.852; H -0.718 -1.101 -2.071"}}, "rates": {"method": "Transition-state theory for this one path, with no tunnelling or recrossing, for a free precursor molecule in 100 Pa of the co-reactant. It's capped where the step or its reverse would outrun the collisions of hard spheres 5 Å across. Where the two bind by over about 90 kJ/mol, most of the precursor can be held as their complex, and reacts more slowly than this. It's the forward rate alone, in the high-pressure limit, so a small molecule at a reactor's pressure can be far slower, and a surface far faster. The rates aren't checked against measurements, and an error of 10 kJ/mol changes one 8-fold at 300 °C. The methods share their entropies, whose error can be tenfold too, and isn't in the spread.", "200 °C": {"log10_of_the_rate_per_s": {"ωB97M-V": -29.2, "PBE0-D3(BJ)": -27.2, "r²SCAN-D4": -27.0, "ωB97M(2)": -29.8, "CCSD(T)": -29.7}, "spread_across_methods_in_powers_of_ten": 2.7, "in_ωB97M-V": {"set_by": "the saddle", "ΔH_kJ_per_mol": 286, "log10_of_the_prefactor_of_exp(−ΔH/RT)_per_s": 2.3}}, "300 °C": {"log10_of_the_rate_per_s": {"ωB97M-V": -23.7, "PBE0-D3(BJ)": -22.0, "r²SCAN-D4": -21.9, "ωB97M(2)": -24.1, "CCSD(T)": -24.1}, "spread_across_methods_in_powers_of_ten": 2.3, "in_ωB97M-V": {"set_by": "the saddle", "ΔH_kJ_per_mol": 286, "log10_of_the_prefactor_of_exp(−ΔH/RT)_per_s": 2.4}}, "400 °C": {"log10_of_the_rate_per_s": {"ωB97M-V": -19.8, "PBE0-D3(BJ)": -18.3, "r²SCAN-D4": -18.2, "ωB97M(2)": -20.2, "CCSD(T)": -20.1}, "spread_across_methods_in_powers_of_ten": 1.9, "in_ωB97M-V": {"set_by": "the saddle", "ΔH_kJ_per_mol": 287, "log10_of_the_prefactor_of_exp(−ΔH/RT)_per_s": 2.5}}}, "species": [{"species": "PH2(tBu)", "name": "(tert-butyl)phosphine", "formula": "C4H11P", "spin": "singlet", "starts_relaxed": {"by the learned potential": 24, "by DFT, until clearly higher": 1}, "in_PBE0-D3(BJ)": {"bonds_to_the_centre": [{"ligand": "H", "count": 2, "distances_Å": {"P–H": 1.422}, "bond_order": 0.98, "relaxed_force_constant_N_per_m": 327, "ligand's_intrinsic_charge_e": -0.02}, {"ligand": "tBu", "count": 1, "distances_Å": {"P–C": 1.873}, "bond_order": 0.95, "relaxed_force_constant_N_per_m": 247, "ligand's_intrinsic_charge_e": -0.12}], "angles_degrees": {"C–P–H": [97], "H–P–H": [93]}, "centre's_charge_e": {"intrinsic": 0.15, "Bader": 1.43}, "dipole_moment_D": 1.31, "highest_filled_level_eV": -7.04, "orbital_gap_eV": 6.76, "zero_point_energy_kJ_per_mol": 365.6, "entropy_at_298_K_J_per_mol_K": 341, "strongest_harmonic_infrared_bands_[cm⁻¹,km/mol]": [[2382, 55], [2392, 66], [3029, 58], [3105, 68], [3122, 57]], "atoms_Å": "P 0.000 0.000 0.000; H -0.574 -0.154 1.292; H 1.182 0.602 0.512; C -0.849 2.626 0.632; C -0.889 1.579 -0.472; C -0.212 2.119 -1.729; C -2.335 1.204 -0.786; H -1.380 3.530 0.316; H -1.325 2.260 1.544; H 0.177 2.906 0.877; H -0.732 3.017 -2.077; H -0.227 1.387 -2.539; H 0.829 2.390 -1.537; H -2.393 0.454 -1.577; H -2.845 0.808 0.095; H -2.886 2.089 -1.119"}}, {"species": "NH3", "name": "ammonia", "formula": "H3N", "smiles": "N", "spin": "singlet"}, {"species": "PH2(NH2)", "name": "aminophosphine", "formula": "H4NP", "spin": "singlet", "starts_relaxed": {"by the learned potential": 24, "by DFT, until clearly higher": 3}, "in_PBE0-D3(BJ)": {"bonds_to_the_centre": [{"ligand": "H", "count": 1, "distances_Å": {"P–H": 1.429}, "bond_order": 0.94, "relaxed_force_constant_N_per_m": 306, "ligand's_intrinsic_charge_e": -0.05}, {"ligand": "H", "count": 1, "distances_Å": {"P–H": 1.419}, "bond_order": 0.96, "relaxed_force_constant_N_per_m": 326, "ligand's_intrinsic_charge_e": -0.02}, {"ligand": "NH2", "count": 1, "distances_Å": {"P–N": 1.703}, "bond_order": 0.98, "relaxed_force_constant_N_per_m": 339, "ligand's_intrinsic_charge_e": -0.28}], "angles_degrees": {"H–P–H": [93], "H–P–N": [99, 104]}, "centre's_charge_e": {"intrinsic": 0.36, "Bader": 1.76}, "dipole_moment_D": 1.6, "highest_filled_level_eV": -7.28, "orbital_gap_eV": 6.81, "zero_point_energy_kJ_per_mol": 115.2, "entropy_at_298_K_J_per_mol_K": 259, "strongest_harmonic_infrared_bands_[cm⁻¹,km/mol]": [[473, 165], [1070, 35], [2327, 118], [2389, 77], [3698, 37]], "atoms_Å": "P 0.000 0.000 0.000; H 1.189 -0.262 -0.748; H -0.526 0.844 -1.013; N 0.485 1.194 1.113; H 0.613 0.856 2.052; H 1.197 1.861 0.861"}}, {"species": "isobutane", "name": "isobutane", "formula": "C4H10", "smiles": "CC(C)C", "spin": "singlet"}], "run_times": ["search over shapes, conformers and spins, with the learned potential OrbMol-v2, 4 runs (4 to 16 atoms): 11 to 23 s each on 4 vCPUs (AMD EPYC).", "PBE0-D3(BJ) relaxations and vibrations, in the DFT code, 4 runs (4 to 16 atoms): 7 to 125 s each on 4 vCPUs (AMD EPYC).", "single points in four functionals, with PBE0's charges and bond orders, in the DFT code, 4 runs (4 to 16 atoms): 15 to 114 s each on 4 vCPUs (AMD EPYC).", "CCSD(T) in a triple-zeta basis, and MP2 in a quadruple-zeta one, in the DFT code, 3 runs (14 to 20 atoms): 26 to 221 s each on 16 vCPUs (AMD EPYC).", "CCSD(T) in a triple-zeta basis, and MP2 in a quadruple-zeta one, in the DFT code, 2 runs (4 to 6 atoms): 3 to 5 s each on 4 vCPUs (AMD EPYC).", "search for the saddle point, with the learned potential OrbMol-v2 (20 atoms): 224 s on 4 vCPUs (AMD EPYC).", "PBE0-D3(BJ) saddle search and vibrations, in the DFT code (20 atoms): 92 s on 8 vCPUs (AMD EPYC).", "single points in four functionals, with PBE0's charges and bond orders, in the DFT code (20 atoms): 88 s on 8 vCPUs (AMD EPYC)."]}